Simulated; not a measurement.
{"material": "amorphous SiO₂/largely crystalline HfO₂ with an oxide layer of 75% Sn and 25% Al", "family": "dipole layers between amorphous silica and largely crystalline hafnia", "design": {"dopant": "Sn", "codopant": "Al", "share": 25}, "added_cations_1e14_per_cm2": {"Al": 1.81, "Sn": 5.44}, "method": "Learned potentials made this structure. NEP89 quenched the two films, and PET-MAD relaxed them, and then, with every mass set to 25 u, melted the middle of the stack at 5000 K, held it at 3200 K for 4.5 ps, cooled it to 1400 K in 9 ps and then to 100 K, and relaxed it. r²SCAN at 500 eV (PAW, Γ point, dipole correction) then relaxed it for up to 12 steps, towards 0.12 eV/Å. Atoms tagged 0 stayed where the potentials put them, and those tagged 2 moved as one body. The undoped stacks' and crystalline oxides' values were calculated beforehand in the DFT code, with the same PAW files. A threshold shift is the vacuum step of a blank, which is the same stack with a layer of HfO₂, less this stack's.", "check_against_measurements": "This method missed its check: for six elements, differences between mean shifts were 0.32 V off, where 0.25 was allowed and predicting no change gives 0.44. That supports a large change's direction, and not its size. The other quantities are unchecked. Measured with Al alone, in other stacks: +40 mV for each 10¹⁴/cm² (Suarez-Segovia et al., IEEE Electron Device Letters), and +0.12 V for 0.56 nm of its oxide (Zheng et al., IEEE Transactions on Electron Devices, 2022). No measured shift was compared for Sn.", "limits": "There is no silicon channel, gate metal or fixed charge, and the layer was put at the interface by hand. The potentials have no explicit long-range electrostatics. PET-MAD's energies favour large dipoles more than r²SCAN's do, so it probably exaggerates differences between layers. The slab's free faces can set its gap. The melt's height is fixed by an assumed volume for each oxide, which the added thickness mostly repeats.", "note": "This is one small glass. Its step scatters from glass to glass by 0.6 to 1.2 V, depending on the layer, so only the mean of many is a prediction. A state's shares are as the DFT code divides it among the atoms, and another division would give other shares.", "zero_of_the_shifts": "The blank only adds HfO₂ to HfO₂, which should shift nothing, yet its vacuum step lies 0.26 ± 0.05 V from that of the stack with no layer, for an unknown cause. So the zero of these shifts is unsure by about that much, and those from the blank were mostly more negative than the measured ones.", "threshold_shift_of_all_cells_V": {"mean": 0.015, "standard_error": 0.067, "cells": 117, "mean_from_the_stack_with_no_layer": 0.282}, "r2SCAN": {"vacuum_step_hafnia_less_silica_eV": -0.595, "slab_gap_eV": 2.705, "highest_filled_state_shares": {"O": 0.96, "Si": 0.0, "Hf": 0.03, "Sn": 0.01, "Al": 0.0}, "lowest_empty_state_shares": {"O": 0.59, "Si": 0.04, "Hf": 0.03, "Sn": 0.33, "Al": 0.01}, "threshold_shift_V": -0.771, "largest_force_left_eV_per_angstrom": 0.058, "dopants": {"Al": {"effective_coordination_number": 3.77, "oxygen_bond_angstrom": 1.769, "share_of_its_oxygens_on_Si": 0.38, "share_of_its_oxygens_on_Hf": 0.38}, "Sn": {"effective_coordination_number": 4.74, "oxygen_bond_angstrom": 2.004, "share_of_its_oxygens_on_Si": 0.3, "share_of_its_oxygens_on_Hf": 0.59}}, "Si_O_Si_bridges": 41, "oxygens_on_one_Si": 15, "O_O_bonds": 0}, "structure_from_the_learned_potentials": {"cell_angstrom": [10.5, 10.5, 29.0], "elements": "O O O O O Si Si O Si Si Si Si O O O O O O Si O O O Si O Si Si O Si Si O O O O O O Si O O O O Si O O O O Si Si Si O O O Si Si Si O O O O O O O Si O O O Si O O Si Si O O Hf O O O Hf Hf O O O O Hf O O Hf O O Hf O Hf O O O Hf O O O O O Hf Hf O O O O O O O Hf O O O O O O O Hf Hf Hf Hf O O O O O Hf O O Hf Hf O O Hf Hf O O Hf Hf O Hf Hf O O Sn O O Sn O O O Sn O O Sn Al O O O Sn O O O Sn O Al O", "tags": "00011101110100101100001110110011101000110001010010101100001001111000111112211211212111211122221112222112222221121112112221112222221211211211122111111111111111111111111", "positions_angstrom": [[0.65, 7.372, 8.643], [7.923, 1.244, 8.871], [8.606, 9.774, 5.858], [3.175, 3.039, 12.593], [2.997, 9.541, 10.348], [8.259, 6.418, 9.82], [7.054, 9.508, 6.301], [7.136, 5.953, 10.901], [8.153, 2.805, 9.224], [6.219, 4.577, 11.006], [3.577, 5.791, 7.233], [2.904, 7.829, 18.792], [9.646, 9.429, 8.166], [1.666, 3.479, 5.306], [8.91, 7.85, 10.129], [0.365, 2.667, 7.404], [9.262, 4.378, 12.319], [4.493, 7.454, 9.555], [6.63, 6.561, 7.036], [2.725, 1.775, 6.928], [2.504, 6.864, 6.634], [7.392, 6.573, 8.481], [4.056, 1.958, 13.418], [1.532, 0.768, 11.708], [8.073, 0.288, 13.688], [6.426, 0.661, 8.609], [5.73, 0.428, 10.029], [9.997, 4.177, 10.912], [10.016, 9.482, 6.598], [9.395, 3.806, 5.534], [9.497, 2.849, 10.112], [9.495, 5.37, 9.887], [4.68, 9.602, 16.008], [0.58, 0.2, 6.415], [7.282, 0.19, 12.251], [1.262, 1.297, 7.418], [8.175, 3.65, 7.847], [7.003, 2.709, 5.607], [6.896, 3.413, 10.112], [4.712, 4.87, 10.474], [0.353, 3.848, 6.258], [1.536, 0.612, 8.846], [5.041, 6.431, 7.325], [4.795, 1.028, 12.336], [3.737, 4.37, 6.488], [3.995, 8.39, 10.794], [5.783, 1.675, 5.916], [3.136, 2.977, 5.922], [9.663, 10.203, 13.386], [4.432, 2.27, 5.189], [3.047, 0.946, 14.276], [7.929, 3.869, 6.26], [3.747, 6.048, 9.972], [1.617, 10.422, 10.348], [6.676, 9.743, 7.874], [6.801, 7.912, 6.131], [5.627, 1.62, 7.551], [6.175, 0.134, 5.475], [3.2, 6.944, 11.408], [0.434, 5.36, 6.874], [0.163, 8.031, 6.181], [10.17, 8.479, 9.344], [0.417, 9.346, 10.444], [6.278, 4.398, 12.607], [4.197, 7.378, 17.868], [0.928, 6.899, 7.087], [2.892, 5.455, 8.665], [7.207, 5.324, 6.149], [5.799, 0.042, 11.604], [1.717, 3.755, 12.753], [1.08, 4.044, 11.235], [0.779, 2.731, 13.612], [0.044, 9.354, 17.139], [1.482, 0.159, 21.798], [10.226, 8.265, 23.808], [6.818, 6.648, 20.163], [4.979, 5.305, 19.663], [3.229, 1.576, 22.281], [2.076, 9.277, 17.708], [10.376, 1.346, 20.066], [6.73, 0.206, 23.752], [7.384, 9.777, 14.718], [10.227, 6.824, 22.284], [3.316, 4.169, 20.098], [6.856, 3.385, 16.544], [8.27, 4.536, 19.77], [4.977, 7.939, 21.994], [1.568, 6.929, 18.44], [1.589, 10.462, 19.69], [9.618, 0.592, 17.454], [4.978, 9.412, 23.383], [8.489, 5.411, 21.798], [3.228, 0.207, 23.754], [8.475, 7.937, 21.996], [8.246, 6.798, 16.455], [3.214, 1.33, 20.23], [6.611, 1.264, 20.155], [6.724, 8.265, 23.811], [4.978, 2.69, 21.991], [6.73, 5.455, 23.753], [4.978, 4.162, 23.381], [3.356, 2.693, 18.621], [9.875, 7.931, 15.6], [10.231, 5.456, 23.758], [3.228, 5.457, 23.756], [3.229, 8.267, 23.808], [8.489, 0.159, 21.798], [1.48, 5.409, 21.799], [10.23, 0.205, 23.756], [8.247, 2.098, 16.388], [10.317, 9.414, 19.324], [8.479, 2.688, 21.996], [3.297, 6.699, 20.118], [8.292, 7.314, 12.964], [4.606, 4.256, 17.959], [1.478, 7.937, 21.997], [10.294, 4.129, 19.794], [1.499, 5.313, 19.671], [3.227, 6.827, 22.283], [6.726, 6.826, 22.284], [1.479, 9.412, 23.383], [1.721, 1.284, 18.101], [6.424, 4.022, 20.007], [8.3, 5.421, 15.09], [4.983, 0.163, 21.798], [10.23, 3.015, 23.805], [8.479, 9.411, 23.383], [6.727, 3.016, 23.807], [1.481, 2.688, 21.994], [1.481, 4.161, 23.383], [8.483, 7.736, 19.566], [3.231, 3.015, 23.808], [6.553, 7.868, 16.335], [3.106, 0.389, 16.432], [6.728, 1.578, 22.282], [10.064, 6.699, 20.234], [8.464, 2.588, 18.776], [8.482, 4.161, 23.382], [5.218, 10.377, 19.725], [8.818, 8.355, 17.7], [8.372, 0.546, 19.258], [10.23, 1.574, 22.281], [4.98, 5.412, 21.797], [3.511, 2.402, 16.517], [0.081, 2.639, 18.362], [1.72, 3.862, 18.224], [4.389, 0.707, 18.13], [4.567, 7.42, 15.886], [1.106, 7.945, 12.878], [7.148, 0.417, 17.321], [3.38, 7.63, 14.372], [5.028, 3.735, 16.015], [8.316, 5.891, 18.239], [5.195, 8.999, 11.679], [9.883, 8.18, 13.63], [2.412, 6.831, 13.194], [1.119, 10.385, 15.518], [1.942, 5.196, 13.422], [8.302, 1.695, 14.399], [7.877, 5.389, 13.22], [5.134, 5.593, 15.404], [9.906, 3.12, 16.59], [3.284, 9.156, 19.796], [1.061, 0.792, 13.677], [7.084, 9.35, 19.585], [6.483, 9.707, 16.218], [5.139, 2.598, 14.387]]}, "structure_after_r2SCAN": {"cell_angstrom": [10.5, 10.5, 29.0], "elements": "O O O O O Si Si O Si Si Si Si O O O O O O Si O O O Si O Si Si O Si Si O O O O O O Si O O O O Si O O O O Si Si Si O O O Si Si Si O O O O O O O Si O O O Si O O Si Si O O Hf O O O Hf Hf O O O O Hf O O Hf O O Hf O Hf O O O Hf O O O O O Hf Hf O O O O O O O Hf O O O O O O O Hf Hf Hf Hf O O O O O Hf O O Hf Hf O O Hf Hf O O Hf Hf O Hf Hf O O Sn O O Sn O O O Sn O O Sn Al O O O Sn O O O Sn O Al O", "tags": "00011101110100101100001110110011101000110001010010101100001001111000111112211211212111211122221112222112222221121112112221112222221211211211122111111111111111111111111", "positions_angstrom": [[0.65, 7.372, 8.643], [7.923, 1.244, 8.871], [8.606, 9.774, 5.858], [3.079, 3.107, 12.572], [2.935, 9.537, 10.359], [8.239, 6.414, 9.818], [7.054, 9.508, 6.301], [7.109, 5.913, 10.876], [8.128, 2.808, 9.224], [6.176, 4.544, 10.978], [3.577, 5.791, 7.233], [2.614, 7.984, 18.573], [9.646, 9.429, 8.166], [1.666, 3.479, 5.306], [8.899, 7.839, 10.142], [0.365, 2.667, 7.404], [9.266, 4.492, 12.282], [4.461, 7.458, 9.568], [6.63, 6.561, 7.036], [2.725, 1.775, 6.928], [2.504, 6.864, 6.634], [7.392, 6.573, 8.481], [3.916, 1.952, 13.333], [1.438, 0.825, 11.652], [7.93, 0.373, 13.584], [6.426, 0.661, 8.609], [5.643, 0.412, 9.969], [9.974, 4.22, 10.876], [10.016, 9.482, 6.598], [9.395, 3.806, 5.534], [9.45, 2.867, 10.14], [9.474, 5.372, 9.816], [4.479, 9.689, 15.868], [0.58, 0.2, 6.415], [7.146, 0.262, 12.156], [1.262, 1.297, 7.418], [8.175, 3.65, 7.847], [7.003, 2.709, 5.607], [6.831, 3.389, 10.06], [4.675, 4.878, 10.473], [0.353, 3.848, 6.258], [1.536, 0.612, 8.846], [5.041, 6.431, 7.325], [4.617, 1.049, 12.204], [3.737, 4.37, 6.488], [3.926, 8.383, 10.798], [5.783, 1.675, 5.916], [3.136, 2.977, 5.922], [9.503, 10.27, 13.256], [4.432, 2.27, 5.189], [2.873, 0.95, 14.143], [7.929, 3.869, 6.26], [3.71, 6.052, 9.979], [1.569, 10.431, 10.337], [6.676, 9.743, 7.874], [6.801, 7.912, 6.131], [5.627, 1.62, 7.551], [6.175, 0.134, 5.475], [3.106, 6.938, 11.374], [0.434, 5.36, 6.874], [0.163, 8.031, 6.181], [10.154, 8.47, 9.345], [0.372, 9.363, 10.435], [6.256, 4.327, 12.568], [3.922, 7.464, 17.684], [0.928, 6.899, 7.087], [2.892, 5.455, 8.665], [7.207, 5.324, 6.149], [5.666, 0.06, 11.547], [1.62, 3.815, 12.72], [1.059, 4.112, 11.175], [0.632, 2.796, 13.517], [-0.209, 9.469, 16.989], [1.175, 0.3, 21.581], [9.919, 8.406, 23.591], [6.5, 6.798, 19.945], [4.684, 5.455, 19.451], [2.922, 1.717, 22.064], [1.866, 9.386, 17.522], [10.072, 1.472, 19.856], [6.424, 0.347, 23.535], [7.256, 9.855, 14.617], [9.92, 6.966, 22.067], [3.017, 4.325, 19.875], [6.618, 3.585, 16.334], [7.979, 4.65, 19.582], [4.671, 8.08, 21.777], [1.264, 7.091, 18.217], [1.333, 10.604, 19.508], [9.337, 0.693, 17.263], [4.672, 9.553, 23.166], [8.183, 5.552, 21.581], [2.922, 0.348, 23.537], [8.168, 8.078, 21.779], [8.05, 6.914, 16.294], [2.909, 1.487, 20.015], [6.316, 1.4, 19.943], [6.418, 8.406, 23.594], [4.671, 2.831, 21.774], [6.423, 5.596, 23.536], [4.672, 4.303, 23.164], [3.048, 2.861, 18.408], [9.708, 8.015, 15.468], [9.924, 5.597, 23.541], [2.922, 5.598, 23.539], [2.922, 8.408, 23.591], [8.183, 0.3, 21.581], [1.174, 5.55, 21.582], [9.924, 0.346, 23.539], [7.964, 2.234, 16.232], [10.081, 9.53, 19.123], [8.172, 2.829, 21.779], [2.972, 6.841, 19.901], [8.084, 7.352, 12.931], [4.338, 4.387, 17.745], [1.171, 8.078, 21.78], [10.0, 4.245, 19.591], [1.185, 5.475, 19.455], [2.92, 6.968, 22.066], [6.419, 6.967, 22.067], [1.172, 9.553, 23.166], [1.435, 1.408, 17.9], [6.125, 4.17, 19.796], [8.184, 5.454, 15.026], [4.676, 0.304, 21.58], [9.924, 3.156, 23.588], [8.172, 9.552, 23.166], [6.42, 3.157, 23.59], [1.174, 2.829, 21.777], [1.174, 4.302, 23.166], [8.177, 7.86, 19.368], [2.924, 3.156, 23.59], [6.314, 7.917, 16.123], [2.897, 0.491, 16.285], [6.421, 1.719, 22.065], [9.776, 6.828, 20.015], [8.167, 2.707, 18.552], [8.175, 4.302, 23.165], [4.941, 10.51, 19.529], [8.512, 8.522, 17.506], [8.086, 0.682, 19.072], [9.923, 1.715, 22.064], [4.673, 5.553, 21.58], [3.213, 2.545, 16.308], [-0.196, 2.76, 18.161], [1.412, 4.017, 18.014], [4.115, 0.86, 17.938], [4.332, 7.509, 15.716], [0.862, 7.875, 12.696], [6.863, 0.555, 17.142], [3.141, 7.802, 14.219], [4.768, 3.829, 15.825], [8.049, 6.035, 18.069], [5.118, 9.004, 11.682], [9.692, 8.249, 13.504], [2.216, 6.869, 13.114], [0.891, 10.48, 15.379], [1.814, 5.237, 13.418], [8.139, 1.801, 14.243], [7.805, 5.395, 13.166], [4.753, 5.665, 15.128], [9.642, 3.223, 16.388], [3.021, 9.286, 19.61], [0.876, 0.866, 13.576], [6.788, 9.483, 19.381], [6.275, 9.782, 16.07], [5.016, 2.514, 14.329]]}, "run_times": ["melt and quench of 2 cells with the learned potential PET-MAD, 64 runs (167 atoms): 3,048 to 6,376 s each on 4 vCPUs (AMD EPYC, Intel Xeon).", "r²SCAN relaxation, 128 runs (167 atoms): 121 to 1,069 s each on 16 vCPUs (AMD EPYC, Intel Xeon).", "HSE06 single point, 2 runs (167 atoms): 649 to 962 s each on 16 vCPUs (Intel Xeon)."]}